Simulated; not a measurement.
{"formula": "SrLa2Au", "space_group": "P4mm", "property": "optical response and colour of a metal", "method": {"name": "r²SCAN", "program": "dft", "known_error": "In our tests on 21 metals, its reflectance near 633 nm missed the measured one by 4 percentage points in the median, but by 19 to 28 in copper, TiN and AuAl₂, and in an earlier test by 38 in VN."}, "notes": ["The spectrum is that of independent particles, without local fields or spin–orbit coupling. The free electrons' damping isn't calculated, but taken as 0.1 eV. The transitions between bands are smeared by 0.1 eV, and their lifetimes, which would smooth peaks and dips, are left out.", "A reflectance is a flat surface's at normal incidence, and the colour is that of its mirror reflection in daylight. They and ε are means over polarisations. The film is free-standing and has that mean ε, and the sunlight is AM1.5G. The sphere is far smaller than the wavelength, and a value for a range is a mean over photon energy.", "r²SCAN puts the filled d bands of Au too high, so any transitions from them begin too low, in a true metal by some tenths of an eV. These are the figures of the magnetic order that is given, and can change much with that order. The plasma energy and colour can be far off if the moments are false. r²SCAN misplaces the f levels of La, so the transitions from or to them are unreliable.", "The lowest plasmon is taken as the first energy at which ε₁ rises through zero with an ε₂ under 2, or under 5 if that zero is sharp. The strongest peak of energy loss can lie far higher. Over 8 eV ε₁ often grazes zero, so the plasmon can be many eV wide, and another zero could have counted. Its energy hasn't been tested against measurement.", "The remaining notes are on the crystal's structure and ground state.", "r²SCAN can give a metal moments that are too large, or that the real one lacks, and can choose the wrong order."], "structure": {"cell": {"a": 3.83, "c": 9.638}, "sites": [["Sr", "1a", 0, 0, 0], ["La", "1a", 0, 0, 0.3811], ["La", "1b", 0.5, 0.5, 0.649], ["Au", "1b", 0.5, 0.5, 0.2097]], "relaxed_in": "r²SCAN", "starting_structure": "a calculated one from the Alexandria database"}, "values": {"unscreened_plasma_energy_of_free_electrons_eV": 2.99, "least_unscreened_plasma_energy_over_polarisations_eV": 2.35, "polarisation_of_plasmon_and_onset": "across c", "lowest_plasmon_eV": 9.82, "interband_onset_eV": null, "reflectance_percent": {"450 nm": 57, "550 nm": 63, "633 nm": 65, "650 nm": 64}, "permittivity_at_633_nm": {"ε1": -9.8, "ε2": 17}, "interband_ε2": {"0.5 eV": 65, "0.75 eV": 37, "1 eV": 33, "1.25 eV": 33, "1.5 eV": 28, "2 eV": 16, "3 eV": 6.0, "5 eV": 4.2}, "plasmonic_quality_−ε1/ε2_at_633_nm": 0.58, "colour_CIELAB": {"L*": 83, "a*": -1, "b*": 5, "C*": 5}, "sunlight_absorbed_by_an_opaque_piece_percent": 38, "daylight_through_a_10_nm_film_percent": 31, "width_of_hyperbolic_range_eV": 0.0, "absorption_of_a_small_sphere_in_water_um2_per_um3": {"400 to 700 nm": 27, "700 to 1350 nm": 5.0}, "mean_interband_ε2_from_800_to_2500_nm": 36}, "ground_state": {"method": "r²SCAN", "program": "dft", "energy_above_hull_meV_per_atom": 89, "magnetic_order": "ferromagnetic"}, "notes_on_the_results": {"notes": ["The free electrons' plasma energy is 2.99 eV (3.3 across c and 2.3 along c). The plasmon is given for light polarised across c, where the crystal conducts best. With the transitions between bands, the lowest plasmon lies at 9.82 eV, where that polarisation's ε₁ rises through zero and ε₂, with the free electrons' part, is 0.69.", "Up to 8 eV, the mean ε₂ of the transitions between bands has a local peak of 4.2 at 5.0 eV. For light polarised across c, the ε₂ of the transitions between bands is already over 1 at 0.3 eV, the lowest energy that is looked at, so no onset is given. A clear window, in which it stays under 1 just above the plasmon, is looked for only where the plasmon lies under 5 eV.", "Between 0.5 and 5 eV, a small sphere of it in water absorbs with its most prominent peak at 4.20 eV, where its cross-section for each volume is 93 μm² per μm³ and ε is −1.7 + 3.6i for the polarisation that absorbs most. The sphere's plasmon needs ε₁ near −3.5 and a small ε₂.", "From 0.3 eV, the lowest energy that is looked at, to 1.22 eV, ε₁ is negative for one polarisation and positive for another, and that is the widest of several such stretches. But to count as hyperbolic it has to be larger in size than ε₂ in both, and no such range is 0.05 eV wide. Within that stretch it comes nearest at 0.55 eV, where ε is −31 + 68i across c and 15 + 50i along c."]}, "run_times": {"this_property": ["r²SCAN single point with independent-particle optics (4 atoms, 1,568 k-points, 784-point k-mesh for the optics, 95 bands, k·p interpolation between the k-points, spin-polarised): 6.3 min on 4 vCPUs (Intel Xeon)."]}}